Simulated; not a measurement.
{"formula": "Hf2Zn3Ga3", "space_group": "Pmmm", "property": "plasma frequency and Fermi velocity", "method": {"name": "r²SCAN", "program": "The DFT code and BoltzTraP2 26.3.1", "known_error": "In our tests on 28 metals, its plasma frequencies missed the measured ones by 13% in the median and were mostly too high, most of all in the magnets Fe and FeSn, at 1.7 and 2.6 times the measured."}, "notes": ["BoltzTraP2 interpolated the bands from 661 irreducible k-points. The sums over the Fermi surface are at 300 K, without spin–orbit coupling. The plasma frequency is Drude's, unscreened. All electrons are taken to have one mean free path λ, which isn't calculated. Correlations that make electrons heavier are left out."], "structure": {"cell": {"a": 3.965, "b": 4.005, "c": 8.085}, "sites": [["Hf", "2q", 0, 0, 0.2541], ["Zn", "1b", 0.5, 0, 0], ["Zn", "1e", 0, 0.5, 0], ["Zn", "1g", 0, 0.5, 0.5], ["Ga", "1d", 0.5, 0, 0.5], ["Ga", "2t", 0.5, 0.5, 0.2409]], "relaxed_in": "r²SCAN", "starting_structure": "a calculated one, made by putting other elements into a structure from the Materials Project or the Crystallography Open Database and relaxing it with the learned potential PET-OMat"}, "values": {"plasma_frequency_eV": 5.26, "rms_fermi_velocity_1e5_m_per_s": 8.7, "resistivity_times_mean_free_path_1e-16_ohm_m2": 16.6, "lowest_plasma_frequency_eV": 5.04, "highest_plasma_frequency_eV": 5.43, "resistivity_times_mean_free_path_along_best_axis_1e-16_ohm_m2": 14.9, "resistivity_times_mean_free_path_along_worst_axis_1e-16_ohm_m2": 18.6}, "ground_state": {"method": "r²SCAN", "program": "dft", "energy_above_hull_meV_per_atom": 0, "magnetic_order": "none"}, "notes_on_the_results": {"notes": ["The plasma frequency is 5.43 eV along b, 5.30 along a and 5.04 along c, with a root mean square of 5.26. On their own k-mesh, these sums have 0.22 states per eV and atom at the Fermi level.", "The resistivity times λ is 14.9 × 10⁻¹⁶ Ω m² along b, 16.7 along a and 18.6 along c, with a harmonic mean of 16.6."]}, "run_times": {"this_property": ["r²SCAN single point with band energies (8 atoms, 360 k-points, bands at 107 k-points): 19 s on 4 vCPUs (AMD EPYC).", "r²SCAN single point with band energies, 4 runs (8 atoms, 360 k-points): from 10 s (bands at 272 k-points) to 13 s (bands at 661 k-points) on 16 vCPUs (AMD EPYC), summing to 48 s.", "BoltzTraP2, band interpolation and Boltzmann transport, 3 runs (8 atoms, 5 bands): from 11 s (107 irreducible k-points) to 12 s (661 irreducible k-points) on 4 vCPUs (Intel Xeon), summing to 35 s.", "Together these used 16 vCPU-minutes."]}}